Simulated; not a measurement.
{"formula": "Sr2MgIn3Sn4", "space_group": "P-4m2", "property": "Bader charges", "method": {"name": "r²SCAN, with Bader's analysis of the density", "program": "our DFT code", "known_error": "In our tests on over 100 crystals, our DFT code's and VASP's mean charges of an element differed by 0.01 e in the median, and by about 0.3 e at most, in perchlorates, where our DFT code's match a calculation with all the electrons."}, "notes": ["Sites are numbered by element in the order of the structure's list, and are given only where an element's atoms differ by 0.05 e or more.", "A Bader charge is not an oxidation state: in a salt it's usually smaller, and in an alloy it also counts how the atoms share the space.", "Our own script averages the atoms' charges, and gives any maximum of the density on a bond between two like atoms of a non-metal or metalloid to those atoms.", "Electrons between the atoms, as in an electride, count as an atom's unless the density has a maximum there.", "The values leave out spin–orbit coupling.", "The remaining notes are on the crystal's structure and ground state.", "r²SCAN puts grey tin, the reference for Sn, about 0.1 eV per atom too far below white tin, the metal (against the real difference in Mehl et al., arXiv:2010.07168). So a metal's formation energy can be about 0.1 eV too high for each Sn atom, as our fit to measured intermetallics also finds, with a wide scatter. That changes its energy above the hull only where elemental Sn is a competing phase."], "values": {"mean_charges_e": {"Sr": 1.44, "Mg": 1.38, "In": -0.12, "Sn": -0.97}, "charges_of_unlike_sites_e": {"Sn1": -0.56, "Sn2": -0.58, "Sn3": -1.37}, "mean_basin_volumes_Å3": {"Sr": 23.7, "Mg": 9.9, "In": 29.0, "Sn": 39.6}}, "structure": {"cell": {"a": 5.202, "c": 11.191}, "sites": [["Sr", "2g", 0, 0.5, 0.257], ["Mg", "1a", 0, 0, 0], ["In", "1b", 0.5, 0.5, 0], ["In", "2g", 0, 0.5, 0.6245], ["Sn", "1c", 0.5, 0.5, 0.5], ["Sn", "1d", 0, 0, 0.5], ["Sn", "2g", 0, 0.5, 0.8751]], "relaxed_in": "r²SCAN", "starting_structure": "a calculated one from the Alexandria database"}, "ground_state": {"method": "r²SCAN", "program": "our DFT code", "energy_above_hull_meV_per_atom": 85, "magnetic_order": "none"}, "run_times": {"this_property": ["Our DFT code, r²SCAN single point with Bader charges (10 atoms, 294 k-points): 53 s on 4 vCPUs (Intel Xeon)."]}}